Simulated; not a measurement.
{"formula": "CuGaS2", "space_group": "I-42d", "property": "the electronic permittivity and Born charges in a chosen functional, on the same structure", "method": {"name": "the electrons' response, starting from the crystal as relaxed in r²SCAN", "program": "our DFT code", "settings": {"functional": "hse06"}, "run_in": "HSE06", "by_quantity": ["birefringence: HSE06, on the structure from r²SCAN, of the electrons alone, at long wavelengths; in size", "electronic permittivity: HSE06, on the structure from r²SCAN", "refractive index: HSE06, on the structure from r²SCAN, of the electrons alone, at long wavelengths"], "in_general": "Perturbation theory in the chosen functional, with no U, gives the electrons' response to a uniform field, with local fields and exchange and correlation. The structure and magnetic order stay the ground state's, so a difference between functionals is the electrons' alone. Against about 20 crystals' measurements, the mean permittivity in PBEsol was typically 10% high, in r²SCAN 4% high and in HSE06 2% off, more at narrow gaps. Our DFT code, or in a repeat VASP, gives the permittivity and the Born charges, and our own scripts impose the crystal's symmetry and the charges' sum rule, and take square roots for the indices."}, "caution": "Some of these results are doubtful; see the notes after them.", "values": {"electronic_permittivity_in_HSE06": 6.47, "refractive_index_in_HSE06": 2.543, "birefringence_in_HSE06": 0.001}, "structure": {"cell": {"a": 5.319, "c": 10.513}, "sites": [["Cu", "4a", 0, 0, 0], ["Ga", "4b", 0, 0, 0.5], ["S", "8d", 0.2501, 0.25, 0.125]], "relaxed_in": "r²SCAN", "starting_structure": "a measured one from the Crystallography Open Database"}, "notes_on_the_results": {"notes": ["Our DFT code calculated the response to a field by perturbation theory in HSE06, on the structure from r²SCAN. The field's k-mesh was a little too coarse. So the response is corrected by two thirds of the change that r²SCAN shows from that mesh to a converged one, since HSE06's electronic permittivity changed by about that share in our tests. Uncorrected, its mean is 6.26.", "Electronic permittivity ε∞, with the ions held: 6.47 in the plane of a and b and 6.46 along c, with a mean of 6.47. Well below the gap and above the vibrations, the mean gives a refractive index of 2.543, and the birefringence is 0.001, with the lower index for a field along c.", "Born charges in e, as means over directions: Cu +0.71, Ga +2.75, S −1.73 (principal values −2.50, −1.54 and −1.16)."], "on_the_method": {"caveats": ["Our DFT code calculated the response to a field by perturbation theory in HSE06, on the structure from r²SCAN. The field's k-mesh was a little too coarse. So the response is corrected by two thirds of the change that r²SCAN shows from that mesh to a converged one, since HSE06's electronic permittivity changed by about that share in our tests."]}}, "run_times": {"this_calculation": ["Our DFT code, HSE06 single point (8 atoms, 75 k-points): 59 s on 16 vCPUs (Intel Xeon).", "Our DFT code, HSE06 DFPT permittivity and Born charges with their ground state (8 atoms, 75 k-points): 5.4 min on 16 vCPUs (AMD EPYC).", "Our DFT code, r²SCAN DFPT permittivity and Born charges with their ground state (8 atoms, 75 k-points): 1.9 min on 4 vCPUs (Intel Xeon).", "Our DFT code, r²SCAN DFPT permittivity and Born charges with their ground state (8 atoms, 147 k-points, 960-point k-mesh for the field's response in a reduced basis): 4.2 min on 16 vCPUs (Intel Xeon).", "Together these used 3.0 vCPU-hours."]}}